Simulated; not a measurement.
{"formula": "CuCrSnS4", "space_group": "Imma", "property": "band gap and magnetic moments under pressure", "method": {"name": "r²SCAN, from cells of slightly less and more volume with the shape and atoms relaxed, at 0 K", "program": "dft", "known_error": "In our tests of r²SCAN on nine mostly stiff crystals without moments, the gap's dE/d ln V was on average 1.0 eV from the measured one and its dE/dP 7 meV per GPa, though a soft crystal's error per GPa can be many times that, and those tests say nothing of a magnet's slopes."}, "notes": ["The slopes leave out spin–orbit coupling, which can change them.", "The remaining notes are on the crystal's structure and ground state.", "r²SCAN can choose the wrong magnetic order, or give one to a crystal that really has none."], "caution": "The crystal's structure or ground state is in some doubt; see the notes after the results.", "values": {"gap_slope_with_pressure_meV_per_GPa": 12.5, "gap_slope_with_log_volume_eV": -1.1, "least_direct_gap_slope_with_log_volume_eV": -1.1, "log_moment_slope_with_log_volume": 0.44, "hydrostatic_bulk_modulus_GPa": 87.9}, "structure": {"cell": {"a": 7.147, "b": 7.283, "c": 10.155}, "sites": [["Cu", "4e", 0, 0.25, 0.6331], ["Cr", "4c", 0.25, 0.25, 0.25], ["Sn", "4a", 0, 0, 0], ["S", "8h", 0, 0.0213, 0.25], ["S", "8i", 0.2487, 0.25, 0.4891]], "relaxed_in": "r²SCAN", "starting_structure": "a calculated one from the Materials Project"}, "ground_state": {"method": "r²SCAN", "program": "dft", "energy_above_hull_meV_per_atom": 0, "band_gap_eV": 0.7, "band_gap_with_spin_orbit_eV": 0.7, "magnetic_order": "antiferromagnetic"}, "notes_on_the_results": {"notes": ["With 2% less and more volume (steps of 0.02 in ln V), and the shape and atoms relaxed, in the same magnetic order, the pressure changes by +1.84 and −1.67 GPa, which is a bulk modulus of 87.9 GPa. Each 1% of volume changes a by 0.36%, b by 0.32% and c by 0.32%.", "The r²SCAN gap changes by +21 meV when squeezed and by −22 meV when stretched, so dE/d ln V is −1.10 eV and dE/dP is 12.5 meV per GPa.", "The gap stays direct, so the least direct gap has nearly the same slope.", "The integral of the spin density's size, which is 0.50 μB per atom, changes by −0.87% when squeezed and by +0.89% when stretched, so d ln m/d ln V is 0.44.", "The remaining notes are on the crystal's structure and ground state.", "Without a U, the gap in r²SCAN of a compound with moments on an open d shell can be several times too narrow."]}, "run_times": {"this_property": ["r²SCAN relaxation in a fixed cell, 6 runs (28 atoms, 72 k-points, spin-polarised): from 24 s (1 step) to 48 s (4 steps) on 16 vCPUs (AMD EPYC), summing to 3.4 min.", "r²SCAN single point with band energies, 3 runs (28 atoms, 72 k-points, bands at 33 k-points, spin-polarised): 30 to 36 s each on 16 vCPUs (AMD EPYC), summing to 98 s.", "Together these used 81 vCPU-minutes."]}}